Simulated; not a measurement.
{"formula": "Cd2PaNpO8", "space_group": "Cmmm", "property": "Mössbauer parameters", "of": {"nucleus": "237Np"}, "method": {"name": "r²SCAN", "program": "dft", "known_error": "In our tests its isomer shifts missed 6 measured ones by 6 mm/s on average, of a range of 92."}, "notes": ["The parameters are for atoms at rest. They are calculated with harder PAW data than usual. Velocities are for the γ ray of 59.54 keV. The coupling is eQVzz, for the ground level's tabulated quadrupole moment Q of +3886 mb (Stone, IAEA, INDC(NDS)-0833, 2021).", "The isomer shift is against NpAl₂, from the density at the nucleus by a straight line that is fitted to the measured shifts of 6 sites. So few sites, of which only one is in a metal, make the known error itself unsure. The one of Np(VI) was missed by 16 mm/s when it was left out of the fit. We haven't compared this nucleus's calculated couplings with measured ones.", "Spin–orbit coupling is left out, which can move the gradients at and beside Pa and Np. In our tests it moved some heavy elements' by next to nothing, and Bi's in Bi₂Se₃ by over half.", "The remaining notes are on the crystal's structure and ground state.", "Few compounds of Pa have been made, so a missing competing phase is likelier than usual.", "Where empty 5f levels set the gap, that in r²SCAN can be far narrower than a hybrid functional's, and we haven't tested it against measurement.", "With spin–orbit coupling a gap in r²SCAN is usually too narrow, so it needn't be nearer the real one than the gap without."], "values": {"sites": {"Np": {"isomer_shift_mm_per_s": -78, "quadrupole_coupling_mm_per_s": -163.01, "Vzz_1e21_V_per_m2": -83.3, "asymmetry": 0.02, "Vzz_axis": "along c"}}}, "structure": {"cell": {"a": 6.897, "b": 7.076, "c": 7.082}, "sites": [["Cd", "4k", 0, 0, 0.2485], ["Pa", "2b", 0.5, 0, 0], ["Np", "2c", 0.5, 0, 0.5], ["O", "4g", 0.2083, 0, 0], ["O", "4h", 0.2219, 0, 0.5], ["O", "8n", 0, 0.3199, 0.2693]], "relaxed_in": "r²SCAN", "starting_structure": "a calculated one from the Alexandria database"}, "ground_state": {"method": "r²SCAN", "program": "dft", "energy_above_hull_meV_per_atom": 56, "magnetic_order": "none"}, "run_times": {"this_property": ["r²SCAN single point with electric field gradients (12 atoms, 216 k-points, 800 eV cutoff): 1.8 min on 4 vCPUs (Intel Xeon)."]}}